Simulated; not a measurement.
{"formula": "Sr2PtIn2", "space_group": "C2/m", "property": "plasma frequency and Fermi velocity", "method": {"name": "r²SCAN", "program": "The DFT code and BoltzTraP2 26.3.1", "known_error": "In our tests on 28 metals, its plasma frequencies missed the measured ones by 13% in the median and were mostly too high, most of all in the magnets Fe and FeSn, at 1.7 and 2.6 times the measured."}, "notes": ["BoltzTraP2 interpolated the bands from 4669 irreducible k-points. The sums over the Fermi surface are at 300 K, without spin–orbit coupling. The plasma frequency is Drude's, unscreened. All electrons are taken to have one mean free path λ, which isn't calculated. Correlations that make electrons heavier are left out."], "structure": {"cell": {"a": 11.931, "b": 4.449, "c": 12.098, "beta": 113.84}, "sites": [["Sr", "4i", 0.0092, 0, 0.1649], ["Sr", "4i", 0.1927, 0, 0.6228], ["Pt", "4i", 0.3057, 0, 0.1762], ["In", "4i", 0.3161, 0, 0.9444], ["In", "4i", 0.4778, 0, 0.6152]], "relaxed_in": "r²SCAN", "starting_structure": "a calculated one from the Alexandria database"}, "values": {"plasma_frequency_eV": 3.4, "rms_fermi_velocity_1e5_m_per_s": 4.87, "resistivity_times_mean_free_path_1e-16_ohm_m2": 22.5, "lowest_plasma_frequency_eV": 1.95, "highest_plasma_frequency_eV": 4.67, "resistivity_times_mean_free_path_along_best_axis_1e-16_ohm_m2": 12.6, "resistivity_times_mean_free_path_along_worst_axis_1e-16_ohm_m2": 58.8}, "ground_state": {"method": "r²SCAN", "program": "dft", "energy_above_hull_meV_per_atom": 35, "magnetic_order": "none"}, "notes_on_the_results": {"notes": ["The plasma frequency is 4.67 eV along b, 2.99 at 8° from the normal to the ab plane and 1.95 at 8° from a, with a root mean square of 3.40. On their own k-mesh, these sums have 0.55 states per eV and atom at the Fermi level.", "The resistivity times λ is 12.6 × 10⁻¹⁶ Ω m² along b, 27.0 at 6° from the normal to the ab plane and 58.8 at 6° from a, with a harmonic mean of 22.5."]}, "run_times": {"this_property": ["r²SCAN single point with band energies, 11 runs (10 atoms, 180 k-points): from 14 s (bands at 82 k-points) to 58 s (bands at 1,557 k-points) on 16 vCPUs, summing to 7.0 min.", "BoltzTraP2, band interpolation and Boltzmann transport, 4 runs (10 atoms, 7 bands): from 3 s (82 irreducible k-points) to 12 s (1,566 irreducible k-points) on 4 vCPUs (AMD EPYC), summing to 23 s.", "BoltzTraP2, band interpolation and Boltzmann transport (10 atoms, 7 bands, 4,669 irreducible k-points): 45 s on 32 vCPUs (AMD EPYC).", "Together these used 2.3 vCPU-hours."]}}